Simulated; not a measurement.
{"formula": "Sr2NiPt3Sb4", "space_group": "P-4m2", "property": "Mössbauer parameters", "of": {"nucleus": "121Sb"}, "method": {"name": "r²SCAN", "program": "dft", "known_error": "In our tests its isomer shifts missed 16 measured ones by 0.5 mm/s on average, and its quadrupole couplings missed 83 measured ones of various elements, three of them Sb's, by 10% in the median."}, "notes": ["The parameters are for atoms at rest. Velocities are for the γ ray of 37.13 keV. The coupling is eQVzz, for the ground level's tabulated quadrupole moment Q of −543 mb (Stone, IAEA, INDC(NDS)-0833, 2021). A site's number counts its element's sites in the structure's order.", "The isomer shift is against InSb, from the density at the nucleus by a straight line that is fitted to the measured shifts of 16 sites. In our tests that line put InSb itself at +0.47 mm/s, and not at zero. How well it ranks similar crystals hasn't been tested.", "Spin–orbit coupling is left out, which can move the gradients at and beside Pt and Sb. In our tests it moved some heavy elements' by next to nothing, and Bi's in Bi₂Se₃ by over half."], "structure": {"cell": {"a": 4.637, "c": 10.643}, "sites": [["Sr", "2g", 0, 0.5, 0.2386], ["Ni", "1a", 0, 0, 0], ["Pt", "1b", 0.5, 0.5, 0], ["Pt", "2g", 0, 0.5, 0.6286], ["Sb", "1c", 0.5, 0.5, 0.5], ["Sb", "1d", 0, 0, 0.5], ["Sb", "2g", 0, 0.5, 0.8782]], "relaxed_in": "r²SCAN", "starting_structure": "a calculated one from the Alexandria database"}, "values": {"sites": {"Sb1": {"isomer_shift_mm_per_s": -0.52, "quadrupole_coupling_mm_per_s": 6.71, "Vzz_1e21_V_per_m2": -15.3, "asymmetry": 0, "Vzz_axis": "along c"}, "Sb2": {"isomer_shift_mm_per_s": -0.52, "quadrupole_coupling_mm_per_s": 6.95, "Vzz_1e21_V_per_m2": -15.8, "asymmetry": 0, "Vzz_axis": "along c"}, "Sb3": {"isomer_shift_mm_per_s": 1.77, "quadrupole_coupling_mm_per_s": 2.35, "Vzz_1e21_V_per_m2": -5.35, "asymmetry": 0.18, "Vzz_axis": "at right angles to c"}}, "mean_isomer_shift_mm_per_s": 0.63}, "ground_state": {"method": "r²SCAN", "program": "dft", "energy_above_hull_meV_per_atom": 42, "magnetic_order": "none"}, "notes_on_the_results": {"notes": ["By Löwdin's projections, Sb1's valence shell holds 1.64 s and 3.32 p electrons, of which the p orbital along the axis of Vzz holds 1.24 electrons, and the two across it 1.04 each on average; Sb2's valence shell holds 1.64 s and 3.32 p electrons, of which the p orbital along the axis of Vzz holds 1.24 electrons, and the two across it 1.04 each on average; Sb3's valence shell holds 1.53 s and 3.61 p electrons, of which the p orbital along the axis of Vzz holds 1.26 electrons, and the two across it 1.18 each on average. These counts move charge from anions to cations, so they compare only between sites with like neighbours, and to about 0.03 electron. In our tests such counts followed large changes of a gradient, but not always those of about 10%. In a few test crystals an s electron was worth about −19 mm/s of shift, and a p electron +1."]}, "run_times": {"this_property": ["r²SCAN single point with electric field gradients (10 atoms, 1,690 k-points): 29 s on 16 vCPUs (AMD EPYC).", "r²SCAN single point with electric field gradients (10 atoms, 784 k-points): 48 s on 4 vCPUs (AMD EPYC).", "r²SCAN single point (10 atoms, 384 k-points): 51 s on 4 vCPUs (AMD EPYC).", "Together these used 14 vCPU-minutes."]}}